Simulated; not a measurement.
{"material": "amorphous Ba₀.₇Ta₀.₃O₁.₄₅ on 4H-SiC", "family": "amorphous insulators on GaN and silicon carbide", "design": {"channel": "4H-SiC", "host": "Ba", "guest": "Ta", "share": 0.3, "nitrogen": 0}, "what": "one periodic stack of amorphous Ba₀.₇Ta₀.₃O₁.₄₅ and 4H-SiC(0001), with two interfaces", "formula": "Ba24Ta10C120H24O61Si120", "method": "Quenched from the melt with the learned potential PET-MAD, and partly relaxed in r²SCAN with the channel's inner planes held. The barriers use this stack's line-up, HSE06 edges for the channel, and dielectric-dependent PBE0 edges for the vibrating glass. The channel is two mirrored halves, whose backs are capped with hydrogen and face each other across a gap.", "check_against_measurements": {"summary": "Barriers for holes were compared with 18 photoemission values from three groups, mostly of simple oxides on GaN. A change of insulator within one group's values was 0.63 eV off, against 1.03 eV for predicting no change, but among the metal oxides alone it was hardly better than predicting no change. Barriers for electrons failed the same check (1.6 eV off, no better than no change), and oxynitrides, the interface's own dipole and the other properties are unchecked.", "properties": {"barrier for holes": {"bar": "missed, with an error in a change of 0.63 eV, where 0.5 was allowed and predicting no change gives 1.03", "least_change_taken_as_resolved": "0.65 eV"}}, "failed": {"barrier for electrons": "an error in a change of 1.63 eV, against a bar of 0.50 and 1.60 for predicting no change"}}, "known_limit": "Against 12 measured cases on GaN and SiC, ten of this method's conduction edges were within about 0.8 eV, as often high as low. MgO's was about 3 eV too low, and that of an oxide of Al and Ti 1.5 eV too high. So a change in the barrier for electrons between insulators was no better than predicting none.", "caveats": ["By our own rule, a cell is partly crystallised if its cations' strongest Bragg peak is over half a perfect crystal's. Glassy ones have 0.15 to 0.4 of it, and some lie between.", "The hybrid's gaps of these glasses can miss those of real films by about 2 eV either way. Silica's is 9.9 eV against a measured 8.9 (Afanas'ev and Stesmans, 2000), and MgO's barriers on GaN are 2.3 eV for holes and 0.1 for electrons, against a measured 1.2 and 2.8 (Supardan and colleagues, 2019)."], "quench_ps": 13.8, "partly_crystallised": false, "strongest_bragg_peak_of_the_cations": 0.228, "barriers_ev": {"electrons": -0.224, "holes": 2.199}, "r2scan_gap_at_one_k_point_ev": 1.892, "largest_force_left_ev_angstrom": 0.434, "structure_from_learned_potential": {"lattice_angstrom": [[9.228, 5.328, 0.0], [-9.228, 5.328, 0.0], [0.0, 0.0, 48.559]], "sites_fractional": [["Si", 0.0011, 0.4985, 0.5636], ["Si", 0.1612, 0.8289, 0.565], ["Si", 0.9993, 1.0, 0.5677], ["Si", 0.1673, 0.3353, 0.5643], ["Si", 0.3311, 0.6672, 0.5655], ["Si", 0.3348, 0.1696, 0.5656], ["Si", 0.4976, 0.5054, 0.5653], ["Si", 0.6677, 0.8353, 0.5661], ["Si", 0.4952, 0.0043, 0.5658], ["Si", 0.6651, 0.334, 0.5525], ["Si", 0.8247, 0.6584, 0.5652], ["Si", 0.8311, 0.1691, 0.5656], ["C", 0.1659, 0.6661, 0.5512], ["C", 0.3282, 0.9992, 0.552], ["C", 0.1662, 0.1666, 0.5525], ["C", 0.3328, 0.5026, 0.5512], ["C", 0.4986, 0.8361, 0.553], ["C", 0.4993, 0.3382, 0.5511], ["C", 0.664, 0.6672, 0.5516], ["C", 0.834, 0.0027, 0.5528], ["C", 0.6637, 0.1653, 0.5504], ["C", 0.8351, 0.4995, 0.5499], ["C", 0.9942, 0.8299, 0.553], ["C", 0.9988, 0.3321, 0.5513], ["Si", 0.1673, 0.6668, 0.5126], ["Si", 0.3315, 0.999, 0.5131], ["Si", 0.1656, 0.1656, 0.5134], ["Si", 0.3335, 0.5012, 0.5127], ["Si", 0.4993, 0.8334, 0.5136], ["Si", 0.4982, 0.3344, 0.5115], ["Si", 0.6661, 0.6675, 0.513], ["Si", 0.8342, 0.0005, 0.5136], ["Si", 0.6663, 0.1646, 0.5114], ["Si", 0.8353, 0.5015, 0.5111], ["Si", 0.9988, 0.8335, 0.5135], ["Si", 0.0002, 0.3327, 0.5127], ["C", 0.1667, 0.5, 0.4996], ["C", 0.3333, 0.8333, 0.4996], ["C", 0.1667, 1.0, 0.4996], ["C", 0.3333, 0.3333, 0.4996], ["C", 0.5, 0.6667, 0.4996], ["C", 0.5, 0.1667, 0.4996], ["C", 0.6667, 0.5, 0.4996], ["C", 0.8333, 0.8333, 0.4996], ["C", 0.6667, 1.0, 0.4996], ["C", 0.8333, 0.3333, 0.4996], ["C", 0.0, 0.6667, 0.4996], ["C", 0.0, 0.1667, 0.4996], ["Si", 0.1667, 0.5, 0.4606], ["Si", 0.3333, 0.8333, 0.4606], ["Si", 0.1667, 1.0, 0.4606], ["Si", 0.3333, 0.3333, 0.4606], ["Si", 0.5, 0.6667, 0.4606], ["Si", 0.5, 0.1667, 0.4606], ["Si", 0.6667, 0.5, 0.4606], ["Si", 0.8333, 0.8333, 0.4606], ["Si", 0.6667, 1.0, 0.4606], ["Si", 0.8333, 0.3333, 0.4606], ["Si", 0.0, 0.6667, 0.4606], ["Si", 0.0, 0.1667, 0.4606], ["C", 0.1667, 0.6667, 0.4477], ["C", 0.3333, 0.0, 0.4477], ["C", 0.1667, 0.1667, 0.4477], ["C", 0.3333, 0.5, 0.4477], ["C", 0.5, 0.8333, 0.4477], ["C", 0.5, 0.3333, 0.4477], ["C", 0.6667, 0.6667, 0.4477], ["C", 0.8333, 0.0, 0.4477], ["C", 0.6667, 0.1667, 0.4477], ["C", 0.8333, 0.5, 0.4477], ["C", 0.0, 0.8333, 0.4477], ["C", 0.0, 0.3333, 0.4477], ["Si", 0.1667, 0.6667, 0.4088], ["Si", 0.3333, 0.0, 0.4088], ["Si", 0.1667, 0.1667, 0.4088], ["Si", 0.3333, 0.5, 0.4088], ["Si", 0.5, 0.8333, 0.4088], ["Si", 0.5, 0.3333, 0.4088], ["Si", 0.6667, 0.6667, 0.4088], ["Si", 0.8333, 0.0, 0.4088], ["Si", 0.6667, 0.1667, 0.4088], ["Si", 0.8333, 0.5, 0.4088], ["Si", 0.0, 0.8333, 0.4088], ["Si", 0.0, 0.3333, 0.4088], ["C", 1.0, 0.5, 0.3959], ["C", 0.1667, 0.8333, 0.3959], ["C", 0.0, 0.0, 0.3959], ["C", 0.1667, 0.3333, 0.3959], ["C", 0.3333, 0.6667, 0.3959], ["C", 0.3333, 0.1667, 0.3959], ["C", 0.5, 0.5, 0.3959], ["C", 0.6667, 0.8333, 0.3959], ["C", 0.5, 1.0, 0.3959], ["C", 0.6667, 0.3333, 0.3959], ["C", 0.8333, 0.6667, 0.3959], ["C", 0.8333, 0.1667, 0.3959], ["Si", 1.0, 0.5, 0.3569], ["Si", 0.1667, 0.8333, 0.3569], ["Si", 0.0, 0.0, 0.3569], ["Si", 0.1667, 0.3333, 0.3569], ["Si", 0.3333, 0.6667, 0.3569], ["Si", 0.3333, 0.1667, 0.3569], ["Si", 0.5, 0.5, 0.3569], ["Si", 0.6667, 0.8333, 0.3569], ["Si", 0.5, 1.0, 0.3569], ["Si", 0.6667, 0.3333, 0.3569], ["Si", 0.8333, 0.6667, 0.3569], ["Si", 0.8333, 0.1667, 0.3569], ["C", 0.1667, 0.6667, 0.344], ["C", 0.3333, 0.0, 0.344], ["C", 0.1667, 0.1667, 0.344], ["C", 0.3333, 0.5, 0.344], ["C", 0.5, 0.8333, 0.344], ["C", 0.5, 0.3333, 0.344], ["C", 0.6667, 0.6667, 0.344], ["C", 0.8333, 0.0, 0.344], ["C", 0.6667, 0.1667, 0.344], ["C", 0.8333, 0.5, 0.344], ["C", 0.0, 0.8333, 0.344], ["C", 0.0, 0.3333, 0.344], ["H", 0.1667, 0.6667, 0.3219], ["H", 0.3333, 0.0, 0.3219], ["H", 0.1667, 0.1667, 0.3219], ["H", 0.3333, 0.5, 0.3219], ["H", 0.5, 0.8333, 0.3219], ["H", 0.5, 0.3333, 0.3219], ["H", 0.6667, 0.6667, 0.3219], ["H", 0.8333, 0.0, 0.3219], ["H", 0.6667, 0.1667, 0.3219], ["H", 0.8333, 0.5, 0.3219], ["H", 0.0, 0.8333, 0.3219], ["H", 0.0, 0.3333, 0.3219], ["Si", 0.0082, 0.5014, 0.9991], ["Si", 0.1695, 0.8384, 0.9996], ["Si", 0.9994, 0.0013, 0.0097], ["Si", 0.1609, 0.3271, 0.0006], ["Si", 0.3351, 0.6782, 0.9985], ["Si", 0.3389, 0.171, 0.0011], ["Si", 0.4956, 0.5029, 0.9977], ["Si", 0.6694, 0.8327, 0.998], ["Si", 0.5021, 0.0048, 0.9983], ["Si", 0.6649, 0.3366, 0.9992], ["Si", 0.8316, 0.6646, 0.9968], ["Si", 0.8374, 0.1749, 0.9984], ["C", 0.1689, 0.6731, 0.0129], ["C", 0.3358, 0.0024, 0.013], ["C", 0.17, 0.1661, 0.0148], ["C", 0.3289, 0.5035, 0.0113], ["C", 0.5047, 0.8387, 0.0117], ["C", 0.5007, 0.3388, 0.0132], ["C", 0.6673, 0.6667, 0.0118], ["C", 0.8328, 0.0032, 0.0128], ["C", 0.667, 0.1698, 0.0119], ["C", 0.8362, 0.5014, 0.0113], ["C", 0.9989, 0.8323, 0.0121], ["C", 0.0005, 0.3341, 0.0139], ["Si", 0.1676, 0.6676, 0.0515], ["Si", 0.3346, 0.0002, 0.0518], ["Si", 0.1684, 0.1677, 0.0534], ["Si", 0.3327, 0.5017, 0.0509], ["Si", 0.5006, 0.8339, 0.051], ["Si", 0.5008, 0.3349, 0.0517], ["Si", 0.6662, 0.6657, 0.0508], ["Si", 0.8318, 0.0006, 0.0524], ["Si", 0.6666, 0.1675, 0.0511], ["Si", 0.8332, 0.4998, 0.0508], ["Si", 0.9995, 0.8313, 0.0523], ["Si", 0.9998, 0.334, 0.0519], ["C", 0.1667, 0.5, 0.0647], ["C", 0.3333, 0.8333, 0.0647], ["C", 0.1667, 1.0, 0.0647], ["C", 0.3333, 0.3333, 0.0647], ["C", 0.5, 0.6667, 0.0647], ["C", 0.5, 0.1667, 0.0647], ["C", 0.6667, 0.5, 0.0647], ["C", 0.8333, 0.8333, 0.0647], ["C", 0.6667, 1.0, 0.0647], ["C", 0.8333, 0.3333, 0.0647], ["C", 0.0, 0.6667, 0.0647], ["C", 0.0, 0.1667, 0.0647], ["Si", 0.1667, 0.5, 0.1037], ["Si", 0.3333, 0.8333, 0.1037], ["Si", 0.1667, 1.0, 0.1037], ["Si", 0.3333, 0.3333, 0.1037], ["Si", 0.5, 0.6667, 0.1037], ["Si", 0.5, 0.1667, 0.1037], ["Si", 0.6667, 0.5, 0.1037], ["Si", 0.8333, 0.8333, 0.1037], ["Si", 0.6667, 1.0, 0.1037], ["Si", 0.8333, 0.3333, 0.1037], ["Si", 0.0, 0.6667, 0.1037], ["Si", 0.0, 0.1667, 0.1037], ["C", 0.1667, 0.6667, 0.1167], ["C", 0.3333, 0.0, 0.1167], ["C", 0.1667, 0.1667, 0.1167], ["C", 0.3333, 0.5, 0.1167], ["C", 0.5, 0.8333, 0.1167], ["C", 0.5, 0.3333, 0.1167], ["C", 0.6667, 0.6667, 0.1167], ["C", 0.8333, 0.0, 0.1167], ["C", 0.6667, 0.1667, 0.1167], ["C", 0.8333, 0.5, 0.1167], ["C", 0.0, 0.8333, 0.1167], ["C", 0.0, 0.3333, 0.1167], ["Si", 0.1667, 0.6667, 0.1556], ["Si", 0.3333, 0.0, 0.1556], ["Si", 0.1667, 0.1667, 0.1556], ["Si", 0.3333, 0.5, 0.1556], ["Si", 0.5, 0.8333, 0.1556], ["Si", 0.5, 0.3333, 0.1556], ["Si", 0.6667, 0.6667, 0.1556], ["Si", 0.8333, 0.0, 0.1556], ["Si", 0.6667, 0.1667, 0.1556], ["Si", 0.8333, 0.5, 0.1556], ["Si", 0.0, 0.8333, 0.1556], ["Si", 0.0, 0.3333, 0.1556], ["C", 1.0, 0.5, 0.1684], ["C", 0.1667, 0.8333, 0.1684], ["C", 0.0, 0.0, 0.1684], ["C", 0.1667, 0.3333, 0.1684], ["C", 0.3333, 0.6667, 0.1684], ["C", 0.3333, 0.1667, 0.1684], ["C", 0.5, 0.5, 0.1684], ["C", 0.6667, 0.8333, 0.1684], ["C", 0.5, 1.0, 0.1684], ["C", 0.6667, 0.3333, 0.1684], ["C", 0.8333, 0.6667, 0.1684], ["C", 0.8333, 0.1667, 0.1684], ["Si", 1.0, 0.5, 0.2074], ["Si", 0.1667, 0.8333, 0.2074], ["Si", 0.0, 0.0, 0.2074], ["Si", 0.1667, 0.3333, 0.2074], ["Si", 0.3333, 0.6667, 0.2074], ["Si", 0.3333, 0.1667, 0.2074], ["Si", 0.5, 0.5, 0.2074], ["Si", 0.6667, 0.8333, 0.2074], ["Si", 0.5, 1.0, 0.2074], ["Si", 0.6667, 0.3333, 0.2074], ["Si", 0.8333, 0.6667, 0.2074], ["Si", 0.8333, 0.1667, 0.2074], ["C", 0.1667, 0.6667, 0.2204], ["C", 0.3333, 0.0, 0.2204], ["C", 0.1667, 0.1667, 0.2204], ["C", 0.3333, 0.5, 0.2204], ["C", 0.5, 0.8333, 0.2204], ["C", 0.5, 0.3333, 0.2204], ["C", 0.6667, 0.6667, 0.2204], ["C", 0.8333, 0.0, 0.2204], ["C", 0.6667, 0.1667, 0.2204], ["C", 0.8333, 0.5, 0.2204], ["C", 0.0, 0.8333, 0.2204], ["C", 0.0, 0.3333, 0.2204], ["H", 0.1667, 0.6667, 0.2424], ["H", 0.3333, 0.0, 0.2424], ["H", 0.1667, 0.1667, 0.2424], ["H", 0.3333, 0.5, 0.2424], ["H", 0.5, 0.8333, 0.2424], ["H", 0.5, 0.3333, 0.2424], ["H", 0.6667, 0.6667, 0.2424], ["H", 0.8333, 0.0, 0.2424], ["H", 0.6667, 0.1667, 0.2424], ["H", 0.8333, 0.5, 0.2424], ["H", 0.0, 0.8333, 0.2424], ["H", 0.0, 0.3333, 0.2424], ["Ta", 0.315, 0.8501, 0.9386], ["O", 0.5044, 0.0335, 0.5982], ["Ba", 0.7062, 0.014, 0.9292], ["O", 0.9284, 0.0098, 0.6783], ["Ba", 0.2936, 0.8022, 0.8124], ["O", 0.4825, 0.5045, 0.9649], ["Ba", 0.239, 0.0398, 0.6351], ["O", 0.716, 0.6045, 0.6874], ["O", 0.845, 0.5805, 0.754], ["O", 0.7265, 0.9435, 0.7368], ["O", 0.4079, 0.6806, 0.748], ["O", 0.1746, 0.6997, 0.9166], ["Ba", 0.9504, 0.208, 0.8715], ["O", 0.3643, 0.1947, 0.5978], ["Ba", 0.6522, 0.8207, 0.8504], ["O", 0.37, 0.6789, 0.8447], ["O", 0.4787, 0.5032, 0.599], ["O", 0.1072, 0.8427, 0.7775], ["Ta", 0.2022, 0.4427, 0.7557], ["O", 0.4822, 0.2179, 0.6695], ["Ta", 0.5948, 0.155, 0.6876], ["Ba", 0.0857, 0.0545, 0.9433], ["O", 0.5383, 0.9597, 0.7825], ["Ba", 0.054, 0.9281, 0.8753], ["O", 0.4426, 0.8724, 0.9074], ["Ta", 0.3305, 0.4886, 0.6255], ["Ba", 0.3342, 0.3836, 0.8696], ["Ba", 0.6031, 0.5055, 0.7827], ["O", 0.7605, 0.226, 0.6652], ["O", 0.1655, 0.5098, 0.6431], ["O", 0.1535, 0.8081, 0.5986], ["Ba", 0.866, 0.8251, 0.7128], ["O", 0.0955, 0.7223, 0.7208], ["O", 0.2606, 0.8391, 0.8625], ["O", 0.8416, 0.1768, 0.9658], ["O", 0.8167, 0.1846, 0.5982], ["Ba", 0.0038, 0.0073, 0.7967], ["O", 0.4749, 0.3439, 0.9142], ["O", 0.3281, 0.0317, 0.9226], ["O", 0.1368, 0.1979, 0.9016], ["O", 0.8426, 0.6679, 0.9637], ["Ta", 0.5788, 0.8383, 0.7621], ["O", 0.319, 0.6575, 0.5998], ["Ba", 0.4489, 0.4308, 0.6893], ["Ta", 0.4915, 0.2189, 0.9378], ["O", 0.6353, 0.2096, 0.9158], ["O", 0.6766, 0.2559, 0.7197], ["O", 0.3436, 0.1766, 0.9677], ["O", 0.142, 0.2788, 0.9691], ["O", 0.1327, 0.5744, 0.7725], ["Ba", 0.8732, 0.5052, 0.6931], ["O", 0.1401, 0.4956, 0.8796], ["Ba", 0.9861, 0.1931, 0.6349], ["Ta", 0.2942, 0.6876, 0.8803], ["Ta", 0.0433, 0.6765, 0.7572], ["O", 0.4627, 0.6229, 0.6518], ["O", 0.5909, 0.5286, 0.8387], ["O", 0.6722, 0.8308, 0.5991], ["O", 0.3396, 0.7153, 0.9647], ["O", 0.6455, 0.3327, 0.9654], ["O", 0.1768, 0.4309, 0.718], ["Ba", 0.8815, 0.4901, 0.9298], ["O", 0.9966, 0.5032, 0.597], ["O", 0.2815, 0.3273, 0.6472], ["Ba", 0.2362, 0.4683, 0.9362], ["O", 0.175, 0.852, 0.9658], ["O", 0.0059, 0.001, 0.6012], ["O", 0.0363, 0.5013, 0.9668], ["O", 0.3444, 0.3993, 0.764], ["O", 0.1765, 0.3518, 0.5976], ["O", 0.8215, 0.9146, 0.8915], ["Ba", 0.6501, 0.6491, 0.9269], ["O", 0.7965, 0.6106, 0.5969], ["O", 0.514, 0.9575, 0.69], ["O", 0.6938, 0.0865, 0.8426], ["Ba", 0.495, 0.0884, 0.8728], ["O", 0.6838, 0.8388, 0.9652], ["Ta", 0.1223, 0.6502, 0.6257], ["Ba", 0.3038, 0.6995, 0.6923], ["Ba", 0.7691, 0.2138, 0.799], ["O", 0.4882, 0.0083, 0.9641], ["O", 0.081, 0.1257, 0.8387], ["Ba", 0.7934, 0.7535, 0.6358], ["O", 0.4287, 0.6297, 0.895], ["O", 0.7919, 0.4462, 0.8183], ["O", 0.6672, 0.7707, 0.786], ["O", 0.8893, 0.7667, 0.8318], ["O", 0.8239, 0.5742, 0.8803], ["O", 0.2629, 0.804, 0.6478], ["Ba", 0.5385, 0.894, 0.6332], ["Ba", 0.9141, 0.1813, 0.7114], ["O", 0.9603, 0.6163, 0.6459], ["Ta", 0.7826, 0.5748, 0.8437], ["Ba", 0.6963, 0.3358, 0.6175], ["O", 0.034, 0.2717, 0.7655]]}, "structure_after_r2scan": {"lattice_angstrom": [[9.228, 5.328, 0.0], [-9.228, 5.328, 0.0], [0.0, 0.0, 48.559]], "sites_fractional": [["Si", 0.0026, 0.4988, 0.5641], ["Si", 0.1634, 0.8295, 0.5648], ["Si", 0.0008, 0.9995, 0.5675], ["Si", 0.1684, 0.335, 0.5645], ["Si", 0.3325, 0.6668, 0.5654], ["Si", 0.336, 0.1688, 0.5657], ["Si", 0.4987, 0.5048, 0.5649], ["Si", 0.6696, 0.8346, 0.5658], ["Si", 0.4961, 0.0035, 0.5655], ["Si", 0.6663, 0.3342, 0.5528], ["Si", 0.8257, 0.6575, 0.5651], ["Si", 0.8323, 0.1681, 0.5653], ["C", 0.1672, 0.6662, 0.5514], ["C", 0.3294, 0.9991, 0.5519], ["C", 0.1675, 0.1666, 0.5527], ["C", 0.3334, 0.5019, 0.5513], ["C", 0.5002, 0.8355, 0.5532], ["C", 0.4999, 0.3375, 0.5511], ["C", 0.6652, 0.6667, 0.5516], ["C", 0.8351, 0.0021, 0.5527], ["C", 0.6647, 0.1655, 0.5505], ["C", 0.8365, 0.4991, 0.55], ["C", 0.9957, 0.8296, 0.5531], ["C", 0.0002, 0.3323, 0.5517], ["Si", 0.1674, 0.6665, 0.5127], ["Si", 0.3315, 0.9989, 0.5131], ["Si", 0.1659, 0.1655, 0.5135], ["Si", 0.3335, 0.5011, 0.5127], ["Si", 0.4994, 0.8332, 0.5136], ["Si", 0.4984, 0.3342, 0.5115], ["Si", 0.6662, 0.6674, 0.5129], ["Si", 0.8346, 0.0005, 0.5135], ["Si", 0.6664, 0.1648, 0.5114], ["Si", 0.8355, 0.5012, 0.5111], ["Si", 0.9989, 0.8333, 0.5136], ["Si", 0.0005, 0.3328, 0.5128], ["C", 0.1667, 0.5, 0.4996], ["C", 0.3333, 0.8333, 0.4996], ["C", 0.1667, 1.0, 0.4996], ["C", 0.3333, 0.3333, 0.4996], ["C", 0.5, 0.6667, 0.4996], ["C", 0.5, 0.1667, 0.4996], ["C", 0.6667, 0.5, 0.4996], ["C", 0.8333, 0.8333, 0.4996], ["C", 0.6667, 1.0, 0.4996], ["C", 0.8333, 0.3333, 0.4996], ["C", 0.0, 0.6667, 0.4996], ["C", 0.0, 0.1667, 0.4996], ["Si", 0.1667, 0.5, 0.4606], ["Si", 0.3333, 0.8333, 0.4606], ["Si", 0.1667, 1.0, 0.4606], ["Si", 0.3333, 0.3333, 0.4606], ["Si", 0.5, 0.6667, 0.4606], ["Si", 0.5, 0.1667, 0.4606], ["Si", 0.6667, 0.5, 0.4606], ["Si", 0.8333, 0.8333, 0.4606], ["Si", 0.6667, 1.0, 0.4606], ["Si", 0.8333, 0.3333, 0.4606], ["Si", 0.0, 0.6667, 0.4606], ["Si", 0.0, 0.1667, 0.4606], ["C", 0.1667, 0.6667, 0.4477], ["C", 0.3333, 0.0, 0.4477], ["C", 0.1667, 0.1667, 0.4477], ["C", 0.3333, 0.5, 0.4477], ["C", 0.5, 0.8333, 0.4477], ["C", 0.5, 0.3333, 0.4477], ["C", 0.6667, 0.6667, 0.4477], ["C", 0.8333, 0.0, 0.4477], ["C", 0.6667, 0.1667, 0.4477], ["C", 0.8333, 0.5, 0.4477], ["C", 0.0, 0.8333, 0.4477], ["C", 0.0, 0.3333, 0.4477], ["Si", 0.1667, 0.6667, 0.4088], ["Si", 0.3333, 0.0, 0.4088], ["Si", 0.1667, 0.1667, 0.4088], ["Si", 0.3333, 0.5, 0.4088], ["Si", 0.5, 0.8333, 0.4088], ["Si", 0.5, 0.3333, 0.4088], ["Si", 0.6667, 0.6667, 0.4088], ["Si", 0.8333, 0.0, 0.4088], ["Si", 0.6667, 0.1667, 0.4088], ["Si", 0.8333, 0.5, 0.4088], ["Si", 0.0, 0.8333, 0.4088], ["Si", 0.0, 0.3333, 0.4088], ["C", 1.0, 0.5, 0.3959], ["C", 0.1667, 0.8333, 0.3959], ["C", 0.0, 0.0, 0.3959], ["C", 0.1667, 0.3333, 0.3959], ["C", 0.3333, 0.6667, 0.3959], ["C", 0.3333, 0.1667, 0.3959], ["C", 0.5, 0.5, 0.3959], ["C", 0.6667, 0.8333, 0.3959], ["C", 0.5, 1.0, 0.3959], ["C", 0.6667, 0.3333, 0.3959], ["C", 0.8333, 0.6667, 0.3959], ["C", 0.8333, 0.1667, 0.3959], ["Si", 1.0, 0.5, 0.3569], ["Si", 0.1667, 0.8333, 0.3569], ["Si", 0.0, 0.0, 0.3569], ["Si", 0.1667, 0.3333, 0.3569], ["Si", 0.3333, 0.6667, 0.3569], ["Si", 0.3333, 0.1667, 0.3569], ["Si", 0.5, 0.5, 0.3569], ["Si", 0.6667, 0.8333, 0.3569], ["Si", 0.5, 1.0, 0.3569], ["Si", 0.6667, 0.3333, 0.3569], ["Si", 0.8333, 0.6667, 0.3569], ["Si", 0.8333, 0.1667, 0.3569], ["C", 0.1667, 0.6667, 0.344], ["C", 0.3333, 0.0, 0.344], ["C", 0.1667, 0.1667, 0.344], ["C", 0.3333, 0.5, 0.344], ["C", 0.5, 0.8333, 0.344], ["C", 0.5, 0.3333, 0.344], ["C", 0.6667, 0.6667, 0.344], ["C", 0.8333, 0.0, 0.344], ["C", 0.6667, 0.1667, 0.344], ["C", 0.8333, 0.5, 0.344], ["C", 0.0, 0.8333, 0.344], ["C", 0.0, 0.3333, 0.344], ["H", 0.1667, 0.6667, 0.3219], ["H", 0.3333, 0.0, 0.3219], ["H", 0.1667, 0.1667, 0.3219], ["H", 0.3333, 0.5, 0.3219], ["H", 0.5, 0.8333, 0.3219], ["H", 0.5, 0.3333, 0.3219], ["H", 0.6667, 0.6667, 0.3219], ["H", 0.8333, 0.0, 0.3219], ["H", 0.6667, 0.1667, 0.3219], ["H", 0.8333, 0.5, 0.3219], ["H", 0.0, 0.8333, 0.3219], ["H", 0.0, 0.3333, 0.3219], ["Si", 0.0099, 0.4997, 0.9996], ["Si", 0.1691, 0.8363, 0.0], ["Si", 0.9992, 0.0001, 0.0089], ["Si", 0.1587, 0.3228, 0.0002], ["Si", 0.3352, 0.676, 0.9993], ["Si", 0.3386, 0.1689, 0.0013], ["Si", 0.4967, 0.5016, 0.9983], ["Si", 0.6698, 0.8307, 0.9986], ["Si", 0.5014, 0.0025, 0.9987], ["Si", 0.6649, 0.3344, 0.9997], ["Si", 0.8332, 0.6627, 0.9974], ["Si", 0.8358, 0.1735, 0.9984], ["C", 0.1691, 0.6718, 0.0132], ["C", 0.3354, 0.0007, 0.0131], ["C", 0.17, 0.1643, 0.0146], ["C", 0.3281, 0.5006, 0.0111], ["C", 0.5048, 0.8369, 0.012], ["C", 0.5008, 0.3373, 0.0132], ["C", 0.668, 0.6649, 0.0121], ["C", 0.8328, 0.0024, 0.0126], ["C", 0.6661, 0.1678, 0.0121], ["C", 0.8369, 0.499, 0.0114], ["C", 0.9992, 0.8315, 0.0122], ["C", 0.0001, 0.3315, 0.0139], ["Si", 0.1676, 0.6676, 0.0517], ["Si", 0.3345, 0.9998, 0.0518], ["Si", 0.168, 0.167, 0.0532], ["Si", 0.3319, 0.5008, 0.0508], ["Si", 0.5007, 0.8337, 0.0512], ["Si", 0.5008, 0.3345, 0.0517], ["Si", 0.6663, 0.6653, 0.0509], ["Si", 0.8322, 0.0006, 0.0523], ["Si", 0.6665, 0.1671, 0.0512], ["Si", 0.8332, 0.4992, 0.0509], ["Si", 0.9995, 0.8318, 0.0524], ["Si", 0.9996, 0.3333, 0.0518], ["C", 0.1667, 0.5, 0.0647], ["C", 0.3333, 0.8333, 0.0647], ["C", 0.1667, 1.0, 0.0647], ["C", 0.3333, 0.3333, 0.0647], ["C", 0.5, 0.6667, 0.0647], ["C", 0.5, 0.1667, 0.0647], ["C", 0.6667, 0.5, 0.0647], ["C", 0.8333, 0.8333, 0.0647], ["C", 0.6667, 1.0, 0.0647], ["C", 0.8333, 0.3333, 0.0647], ["C", 0.0, 0.6667, 0.0647], ["C", 0.0, 0.1667, 0.0647], ["Si", 0.1667, 0.5, 0.1037], ["Si", 0.3333, 0.8333, 0.1037], ["Si", 0.1667, 1.0, 0.1037], ["Si", 0.3333, 0.3333, 0.1037], ["Si", 0.5, 0.6667, 0.1037], ["Si", 0.5, 0.1667, 0.1037], ["Si", 0.6667, 0.5, 0.1037], ["Si", 0.8333, 0.8333, 0.1037], ["Si", 0.6667, 1.0, 0.1037], ["Si", 0.8333, 0.3333, 0.1037], ["Si", 0.0, 0.6667, 0.1037], ["Si", 0.0, 0.1667, 0.1037], ["C", 0.1667, 0.6667, 0.1167], ["C", 0.3333, 0.0, 0.1167], ["C", 0.1667, 0.1667, 0.1167], ["C", 0.3333, 0.5, 0.1167], ["C", 0.5, 0.8333, 0.1167], ["C", 0.5, 0.3333, 0.1167], ["C", 0.6667, 0.6667, 0.1167], ["C", 0.8333, 0.0, 0.1167], ["C", 0.6667, 0.1667, 0.1167], ["C", 0.8333, 0.5, 0.1167], ["C", 0.0, 0.8333, 0.1167], ["C", 0.0, 0.3333, 0.1167], ["Si", 0.1667, 0.6667, 0.1556], ["Si", 0.3333, 0.0, 0.1556], ["Si", 0.1667, 0.1667, 0.1556], ["Si", 0.3333, 0.5, 0.1556], ["Si", 0.5, 0.8333, 0.1556], ["Si", 0.5, 0.3333, 0.1556], ["Si", 0.6667, 0.6667, 0.1556], ["Si", 0.8333, 0.0, 0.1556], ["Si", 0.6667, 0.1667, 0.1556], ["Si", 0.8333, 0.5, 0.1556], ["Si", 0.0, 0.8333, 0.1556], ["Si", 0.0, 0.3333, 0.1556], ["C", 1.0, 0.5, 0.1684], ["C", 0.1667, 0.8333, 0.1684], ["C", 0.0, 0.0, 0.1684], ["C", 0.1667, 0.3333, 0.1684], ["C", 0.3333, 0.6667, 0.1684], ["C", 0.3333, 0.1667, 0.1684], ["C", 0.5, 0.5, 0.1684], ["C", 0.6667, 0.8333, 0.1684], ["C", 0.5, 1.0, 0.1684], ["C", 0.6667, 0.3333, 0.1684], ["C", 0.8333, 0.6667, 0.1684], ["C", 0.8333, 0.1667, 0.1684], ["Si", 1.0, 0.5, 0.2074], ["Si", 0.1667, 0.8333, 0.2074], ["Si", 0.0, 0.0, 0.2074], ["Si", 0.1667, 0.3333, 0.2074], ["Si", 0.3333, 0.6667, 0.2074], ["Si", 0.3333, 0.1667, 0.2074], ["Si", 0.5, 0.5, 0.2074], ["Si", 0.6667, 0.8333, 0.2074], ["Si", 0.5, 1.0, 0.2074], ["Si", 0.6667, 0.3333, 0.2074], ["Si", 0.8333, 0.6667, 0.2074], ["Si", 0.8333, 0.1667, 0.2074], ["C", 0.1667, 0.6667, 0.2204], ["C", 0.3333, 0.0, 0.2204], ["C", 0.1667, 0.1667, 0.2204], ["C", 0.3333, 0.5, 0.2204], ["C", 0.5, 0.8333, 0.2204], ["C", 0.5, 0.3333, 0.2204], ["C", 0.6667, 0.6667, 0.2204], ["C", 0.8333, 0.0, 0.2204], ["C", 0.6667, 0.1667, 0.2204], ["C", 0.8333, 0.5, 0.2204], ["C", 0.0, 0.8333, 0.2204], ["C", 0.0, 0.3333, 0.2204], ["H", 0.1667, 0.6667, 0.2424], ["H", 0.3333, 0.0, 0.2424], ["H", 0.1667, 0.1667, 0.2424], ["H", 0.3333, 0.5, 0.2424], ["H", 0.5, 0.8333, 0.2424], ["H", 0.5, 0.3333, 0.2424], ["H", 0.6667, 0.6667, 0.2424], ["H", 0.8333, 0.0, 0.2424], ["H", 0.6667, 0.1667, 0.2424], ["H", 0.8333, 0.5, 0.2424], ["H", 0.0, 0.8333, 0.2424], ["H", 0.0, 0.3333, 0.2424], ["Ta", 0.3123, 0.8413, 0.9392], ["O", 0.5056, 0.0324, 0.5982], ["Ba", 0.7033, 0.0031, 0.9302], ["O", 0.947, 0.9984, 0.6759], ["Ba", 0.3601, 0.8178, 0.8128], ["O", 0.4848, 0.5033, 0.9654], ["Ba", 0.2366, 0.0357, 0.6354], ["O", 0.7285, 0.5735, 0.6868], ["O", 0.8777, 0.5895, 0.762], ["O", 0.7844, 0.9115, 0.7396], ["O", 0.4432, 0.6722, 0.7418], ["O", 0.1742, 0.6927, 0.9166], ["Ba", 0.9543, 0.1781, 0.8726], ["O", 0.3672, 0.1925, 0.598], ["Ba", 0.6599, 0.7916, 0.8532], ["O", 0.3733, 0.6531, 0.8457], ["O", 0.4815, 0.5028, 0.5989], ["O", 0.158, 0.8367, 0.7782], ["Ta", 0.2196, 0.4238, 0.7536], ["O", 0.4599, 0.1806, 0.6789], ["Ta", 0.6033, 0.1392, 0.6892], ["Ba", 0.0922, 0.0461, 0.942], ["O", 0.5774, 0.9619, 0.7743], ["Ba", 0.0499, 0.8939, 0.8739], ["O", 0.4408, 0.8593, 0.9082], ["Ta", 0.3354, 0.4873, 0.6256], ["Ba", 0.3507, 0.3822, 0.8716], ["Ba", 0.6173, 0.4889, 0.7846], ["O", 0.7432, 0.2129, 0.661], ["O", 0.1704, 0.51, 0.6436], ["O", 0.1614, 0.8123, 0.5986], ["Ba", 0.9085, 0.806, 0.7074], ["O", 0.1055, 0.7016, 0.7214], ["O", 0.2699, 0.8231, 0.8617], ["O", 0.8363, 0.1786, 0.9656], ["O", 0.8162, 0.1797, 0.5981], ["Ba", 0.9738, 0.9273, 0.7936], ["O", 0.4778, 0.3376, 0.9157], ["O", 0.3292, 0.0233, 0.9229], ["O", 0.1485, 0.1607, 0.8955], ["O", 0.8477, 0.6639, 0.9642], ["Ta", 0.608, 0.8224, 0.7588], ["O", 0.3216, 0.6568, 0.5999], ["Ba", 0.4566, 0.4216, 0.6903], ["Ta", 0.4934, 0.2095, 0.9386], ["O", 0.6361, 0.1996, 0.9162], ["O", 0.719, 0.2443, 0.7185], ["O", 0.3431, 0.1723, 0.9676], ["O", 0.1377, 0.2716, 0.9684], ["O", 0.1652, 0.5598, 0.7715], ["Ba", 0.8971, 0.4836, 0.6889], ["O", 0.1552, 0.4811, 0.8831], ["Ba", 0.9881, 0.1888, 0.6338], ["Ta", 0.3036, 0.6766, 0.881], ["Ta", 0.0741, 0.6667, 0.7588], ["O", 0.4704, 0.6219, 0.6517], ["O", 0.5915, 0.4721, 0.8399], ["O", 0.6767, 0.8299, 0.5989], ["O", 0.3414, 0.7122, 0.9652], ["O", 0.6457, 0.3289, 0.9657], ["O", 0.1932, 0.4141, 0.7158], ["Ba", 0.8818, 0.4691, 0.9317], ["O", 0.002, 0.506, 0.5977], ["O", 0.291, 0.3265, 0.6471], ["Ba", 0.2538, 0.4735, 0.9384], ["O", 0.1744, 0.8477, 0.966], ["O", 0.0078, 0.0007, 0.6011], ["O", 0.0451, 0.5007, 0.9675], ["O", 0.3681, 0.3908, 0.7625], ["O", 0.1791, 0.3514, 0.598], ["O", 0.8306, 0.9058, 0.894], ["Ba", 0.6631, 0.6431, 0.9286], ["O", 0.7984, 0.6081, 0.5968], ["O", 0.5485, 0.9466, 0.6926], ["O", 0.6433, 0.0206, 0.8409], ["Ba", 0.4913, 0.0778, 0.8736], ["O", 0.6851, 0.8344, 0.9657], ["Ta", 0.1365, 0.6575, 0.6253], ["Ba", 0.3217, 0.6917, 0.6914], ["Ba", 0.7988, 0.1746, 0.8035], ["O", 0.4879, 0.0056, 0.9642], ["O", 0.0132, 0.0628, 0.8342], ["Ba", 0.7922, 0.745, 0.6351], ["O", 0.4475, 0.629, 0.8955], ["O", 0.8117, 0.3933, 0.8274], ["O", 0.6556, 0.7463, 0.7888], ["O", 0.8807, 0.7124, 0.8297], ["O", 0.8303, 0.57, 0.8832], ["O", 0.2819, 0.808, 0.6475], ["Ba", 0.5524, 0.8995, 0.6325], ["Ba", 0.9242, 0.154, 0.7127], ["O", 0.984, 0.6401, 0.6467], ["Ta", 0.7862, 0.5313, 0.8464], ["Ba", 0.6821, 0.3176, 0.6152], ["O", 0.0543, 0.2534, 0.7627]]}, "definitions": "The barrier for holes is the channel's valence edge less the insulator's, and that for electrons is the insulator's conduction edge less the channel's. By our own rule, the glass's valence edge passes over one filled level for every 20 anions, which in oxides usually puts it 0.2 to 0.7 eV under the highest, and with nitrogen can put it further. Its conduction edge passes over up to as many empty levels that are spread over fewer than ten atoms.", "run_times": ["r²SCAN and HSE06 on the channel's crystal (8 atoms): 8 s on 16 vCPUs (Intel Xeon).", "melt, quench and vibrations of the glass with PET-MAD, 6 runs (98 atoms): 1,213 to 2,174 s each on 4 vCPUs (AMD EPYC, Intel Xeon).", "r²SCAN relaxation of the glass in the DFT code, 6 runs (98 atoms): 298 to 1,382 s each on 16 vCPUs (Intel Xeon).", "levels of the glass in the DFT code, once with HSE06 and twice with dielectric-dependent PBE0, 6 runs (98 atoms): 363 to 659 s each on 16 vCPUs (AMD EPYC, Intel Xeon).", "melt and quench of the insulator on the channel with PET-MAD, 10 runs (263 atoms): 556 to 2,105 s each on 16 vCPUs (AMD EPYC, Intel Xeon).", "r²SCAN relaxation of the stack in the DFT code, 10 runs (359 atoms): 225 to 705 s each on 16 vCPUs (Intel Xeon)."]}